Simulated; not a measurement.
{"material": "amorphous Si₈₅Ca₁₅ oxide", "nominal_atomic_percent": {"Ca": 5.26, "O": 64.91, "Si": 29.82}, "how_its_cells_were_made": "The learned potential PET-MAD-S 1.6 cooled 6 melts of about 101 atoms (starting temperature 4000 to 4400 K) at 88 to 97 K/ps, with its pressure corrected to DFT's, to 45% of their starting temperature, and then to 300 K in a few ps. VASP, in r²SCAN+rVV10 without spin, then relaxed each glass's atoms and volume at 0 K. Springs kept the hot anions from pairing. So fast a quench leaves more disorder than a real glass has, and the composition may really crystallise or unmix.", "cells": 6, "density": {"method": "The volume that VASP's r²SCAN+rVV10 gave after the learned potential's quench.", "known_error": "It was 4% from the measured density (root mean square) in 45 oxide glasses and dense films.", "g_per_cm3": 2.38}, "thermal_conductivity": {"method": "Calculated by the harmonic theory of Allen and Feldman, in r²SCAN+rVV10 without spin, by our plane-wave PAW DFT code. That relaxed each cell's atoms again at its volume, to 0.003 eV/Å, and found its force constants by perturbation theory, at 500 eV and Γ. They were interpolated to 4×4×4 wavevectors, with the long-ranged forces of the Born charges. A mode's diffusivity sums its couplings to the others by the heat flux, and we gave that sum's delta function a Gaussian's standard deviation of 1.4 meV, which is four spacings of the lower half of the modes. The modes have Bose–Einstein statistics, and the structure is frozen at every temperature. Anharmonicity, the long free paths of sound waves, any electrons' heat and a film's interfaces are left out.", "known_error": "It usually reads low, and it failed its check on films. For about 55 bulk oxide glasses at room temperature, it gave a median 0.8 of the measured value, and 0.65 to 1.1 for eight in ten. About a quarter of those were measured as diffusivities, which we multiplied by our own heat capacities. For 19 oxide and nitride films the median was 0.8 too, but that range was 0.5 to 1.6, and it predicted the changes between one laboratory's films no better than assuming none. In–Zn and In–Ga–Zn oxides read 0.45 to 0.75, and no oxide of Hf or Zr could be checked. Other temperatures are nearly unchecked, and the cold values can be much lower still, as Si₃N₄'s was at 100 K.", "numerical_tests": "In tests on three to fourteen oxide cells each, other k-points, a higher cutoff or HSE06 moved the value at 300 K by under 2%. Twice the atoms moved Al₂O₃'s by 2%, and SiO₂'s by −1 ± 8%. VASP's force constants, with our own sum, agreed within 3% in two cells.", "cautions": ["Some of these results are doubtful; see the notes after them."], "at_300_k_w_per_m_k": 0.89, "its_standard_error_over_the_cells": 0.01, "by_cell_at_300_k_w_per_m_k": {"1": 0.926, "2": 0.868, "3": 0.916, "4": 0.841, "5": 0.874, "6": 0.917}, "thermal_diffusivity_at_300_k_mm2_per_s": 0.51, "by_temperature_w_per_m_k": {"100 K": 0.456, "150 K": 0.626, "200 K": 0.743, "250 K": 0.827, "300 K": 0.89, "400 K": 0.977, "500 K": 1.03, "600 K": 1.07}, "notes_on_the_results": {"cautions": ["In cells 1, 2 and 4, some interpolated modes away from Γ are imaginary, and are left out."]}}, "minimum_thermal_conductivity": {"method": "Cahill and Pohl's formula, for comparison, with the speeds of sound from Voigt's averages of VASP's r²SCAN+rVV10 elastic constants. For those a learned potential proposed how the ions follow a strain.", "known_error": "For about 75 oxides and nitrides, the value at 300 K was a median 1.0 times the measured one, and 0.7 to 1.6 for eight in ten. Such cells' Young's moduli average about a fifth under the measured ones, so the speeds are probably a tenth low.", "longitudinal_and_transverse_speeds_km_per_s": [5.68, 3.35], "at_300_k_w_per_m_k": 1.0, "at_high_temperature_w_per_m_k": 1.2}, "thermodynamics": {"method": "Our harmonic sums over the same r²SCAN+rVV10 modes of our DFT code, at constant volume.", "known_error": "They weren't checked against measurements. They leave out anharmonicity, expansion, the glass transition and the configurational entropy.", "heat_capacity_j_per_g_k": {"100 K": 0.274, "150 K": 0.423, "200 K": 0.546, "250 K": 0.648, "300 K": 0.733, "400 K": 0.861, "500 K": 0.949, "600 K": 1.01}, "vibrational_entropy_at_300_k_j_per_k_and_mole_of_atoms": 15.1, "zero_point_energy_mev_per_atom": 99.4}, "vibrations": {"method": "Our sums over the same harmonic r²SCAN+rVV10 modes and Allen–Feldman diffusivities of our DFT code, with the cells pooled. A participation ratio is 1 where all atoms share a mode's energy equally.", "known_error": "They weren't checked against measurements. In four cells of various glasses, VASP's wavenumbers agreed within about 5 cm⁻¹ (root mean square). So small a cell describes the lowest band poorly, and overstates a localised mode's participation ratio.", "columns": ["per cent of the modes", "their mean diffusivity in mm²/s", "per cent of the conductivity at 300 K", "their mean participation ratio at Γ", "per cent of the infrared intensity at Γ, by the Born charges of every cell"], "by_wavenumber_per_cm": {"0 to 100": [6.6, 0.931, 19.4, 0.41, 0.3], "100 to 200": [13.0, 0.715, 28.3, 0.42, 1.3], "200 to 300": [12.3, 0.555, 19.4, 0.45, 2.1], "300 to 400": [13.2, 0.433, 14.5, 0.48, 4.6], "400 to 500": [12.4, 0.326, 9.0, 0.46, 11.4], "500 to 600": [5.3, 0.236, 2.3, 0.39, 2.7], "600 to 700": [4.6, 0.329, 2.3, 0.36, 2.3], "700 to 800": [6.3, 0.286, 2.2, 0.28, 4.7], "800 to 900": [5.3, 0.145, 0.8, 0.2, 5.9], "900 to 1000": [3.7, 0.075, 0.2, 0.09, 14.9], "1000 to 1100": [8.9, 0.174, 0.8, 0.2, 34.4], "1100 to 1200": [6.8, 0.281, 0.8, 0.22, 13.3], "1200 to 1300": [1.8, 0.185, 0.1, 0.08, 2.0]}}, "dielectric_response": {"method": "Perturbation theory in r²SCAN+rVV10 by our DFT code, on a shifted 2×2×2 mesh, with the ions' part from the harmonic modes at Γ. One soft mode can dominate that part in a cell, so these are medians over every cell.", "known_error": "These weren't themselves checked against measurements. In 356 oxide cells both constants were a median 2% above those of a method in VASP, whose static constant erred by about 25% against measured oxides. That one was 1.6 to 1.8 times too high for five of nine films with much La or Zr, and only 0.4 to 0.6 of the four highest measured constants, those of Nb₂O₅, SrTa₂O₆, LaLuO₃ and a bismuth borate.", "electronic_dielectric_constant": 2.29, "static_dielectric_constant": 5.49, "mean_born_charges_e": {"Ca": 2.32, "O": -1.65, "Si": 3.2}}, "run_times": ["r²SCAN+rVV10 relaxation, perturbation theory with a field and Allen–Feldman sums in our DFT code, 6 runs (100 to 102 atoms): 383 to 573 s each on 16 vCPUs (AMD EPYC)."]}